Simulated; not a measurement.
{"formula": "Sr6Bi2SbP", "space_group": "P2_1/c", "property": "relaxed structure and formation energy", "method": {"name": "r²SCAN+rVV10", "program": "dft"}, "notes": ["A learned potential took the relaxation's first steps, and DFT finished it. No distortion of lower symmetry was looked for, except any that an order of spins or orbitals brings, so the crystal may be unstable against one.", "The values with spin–orbit coupling rest on a further run, with no atom moved. All the others leave it out.", "The hull is built from a list of measured and predicted phases of these elements, in the same method. Most of those were relaxed by a learned potential and then loosely by DFT, which in a few left the potential's cell as it was.", "Without spin–orbit coupling, which lowers free atoms of Tl, Pb, Bi and Po, the cohesive energy is too high.", "A label such as Sr1 counts that element's sites, in the structure's order.", "Our list of phases has no other structure of this formula, so none was compared.", "Without spin–orbit coupling, the gap in r²SCAN+rVV10 of a compound of Pb, Bi or Po can be far wider than the real one, as it is in PbTe and Bi₂Te₃.", "With spin–orbit coupling a gap in r²SCAN+rVV10 is usually too narrow, so it needn't be nearer the real one than the gap without."], "structure": {"cell": {"a": 8.026, "b": 8.592, "c": 13.94, "beta": 124.91}, "sites": [["Sr", "4e", 0.1341, 0.182, 0.438], ["Sr", "4e", 0.2558, 0.7004, 0.4325], ["Sr", "4e", 0.3921, 0.0618, 0.2594], ["Bi", "4e", 0.2242, 0.0768, 0.7485], ["Sb", "2a", 0, 0, 0], ["P", "2d", 0.5, 0, 0.5]], "relaxed_in": "r²SCAN+rVV10", "before_relaxation": {"source": "a calculated one from the Alexandria database", "space_group": "P2_1/c", "cell": {"a": 8.082, "b": 8.653, "c": 14.062, "beta": 124.7}, "sites": [["Sr", "4e", 0.1355, 0.1814, 0.4389], ["Sr", "4e", 0.2562, 0.7011, 0.4327], ["Sr", "4e", 0.3903, 0.0594, 0.2597], ["Bi", "4e", 0.2225, 0.0776, 0.7479], ["Sb", "2a", 0, 0, 0], ["P", "2d", 0.5, 0, 0.5]]}}, "values": {"formation_energy_eV_per_atom": -1.159, "energy_above_hull_meV_per_atom": 45, "cohesive_energy_eV_per_atom": 3.47, "band_gap_eV": 0.95, "gap_is_direct": true, "least_direct_gap_eV": 0.95, "density_g_per_cm3": 4.62, "volume_Å3_per_atom": 39.41, "magnetic_order": "none", "formation_energy_with_spin_orbit_eV_per_atom": -1.149, "band_gap_with_spin_orbit_eV": 0.74, "least_direct_gap_with_spin_orbit_eV": 0.74, "dimensions_of_bonding": 3, "is_polar": false, "nearest_neighbours_Å": {"Sr–P": 2.99, "Sr–Sb": 3.2, "Sr–Bi": 3.35}, "neighbours": {"Sr1": "1 P at 2.99 Å, 1 Sb at 3.23 Å and 3 Bi (1 at 3.38, 1 at 3.74 and 1 at 4.06 Å)", "Sr2": "1 P at 3.04 Å, 1 Sb at 3.20 Å, 3 Bi (1 at 3.40, 1 at 3.71 and 1 at 4.13 Å) and 1 Sr at 4.09 Å", "Sr3": "1 P at 2.99 Å, 1 Sb at 3.20 Å and 2 Bi at 3.35 and 3.36 Å [SrPSbBi₂, with angles of 90 to 135°]", "Bi": "8 Sr at 3.35 to 4.13 Å", "Sb": "6 Sr (4 at 3.20 and 2 at 3.23 Å) [octahedron, angles 84 to 96°]", "P": "6 Sr (4 at 2.99 and 2 at 3.04 Å) [PSr₆ octahedron, angles 85 to 95°]"}, "lowest_mixture_of_other_formulas": [{"formula": "Sr3BiP", "space_group": "Pnma", "share_of_atoms": 0.5, "formation_energy_eV_per_atom": -1.222, "structure_is_by_analogy": true}, {"formula": "Sr3Bi2", "space_group": "R-3", "share_of_atoms": 0.25, "formation_energy_eV_per_atom": -1.116, "structure_is_by_analogy": true}, {"formula": "Sr3Sb2", "space_group": "Pnma", "share_of_atoms": 0.25, "formation_energy_eV_per_atom": -1.257, "structure_is_by_analogy": true}], "energy_above_that_mixture_meV_per_atom": 45}, "notes_on_the_results": {"notes": ["The formation energy is relative to fcc Sr (ferromagnetic in r²SCAN+rVV10, unlike the real metal; the moments lower that metal by about 8 meV per Sr atom), rhombohedral Bi, rhombohedral Sb and black P (measured enthalpies usually start from red P or else from white P, which lies higher).", "No moments survive from a start with parallel spins.", "The band gap is direct, at Γ.", "Spin–orbit coupling changes the gap by at most a third, and on average narrows the direct gaps by under a third of the least one, so the bands are taken not to be inverted by it."], "on_the_method": {"known_error": "On compounds with a large volume per atom in our tests, it missed measured formation enthalpies by 0.06 eV per atom and volumes by 1.7% on average. Its competing phases and elements may have used any of our builds. Put on one zero, their energies agreed within 0.13 meV per atom in nine of ten, but about one magnetic run in fifty ended in another state."}}, "run_times": {"relaxation_and_ground_state": ["The learned potential PET-MAD, first guess at the structure, which DFT may not use (20 atoms): 22 s on 4 vCPUs (AMD EPYC).", "r²SCAN+rVV10 single point (20 atoms, 12 k-points, spin-polarised): 12 s on 16 vCPUs (AMD EPYC).", "r²SCAN+rVV10 single point (20 atoms, 18 k-points): 23 s on 4 vCPUs (AMD EPYC).", "r²SCAN+rVV10 relaxation, 2 runs (20 atoms): 17 s (60 k-points, 2 steps) and 20 s (24 k-points, 6 steps) on 16 vCPUs (AMD EPYC).", "r²SCAN+rVV10 single point with band energies, 2 runs (20 atoms, 36 k-points): 12 s (bands at 5 k-points) and 29 s (bands at 84 k-points) on 16 vCPUs (AMD EPYC).", "r²SCAN+rVV10+SOC single point with band energies, 2 runs (20 atoms, 18 k-points): 30 s (bands at 13 k-points) and 31 s (with a search for the band edges over many further k-points) on 16 vCPUs (AMD EPYC).", "Together these used 43 vCPU-minutes."]}}